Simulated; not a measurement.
{"material": "Pt(001) on Li₂O(110) (antifluorite structure)", "family": "metal films on oxides and halides", "design": {"metal": "Pt(001)", "substrate": "Li2O(110)"}, "interface": "Pt(001) on Li₂O(110) (antifluorite structure)", "metal_structure": "fcc", "model": "A clean film on a clean face, at 0 K. It is strained to a common cell with at least six of its atoms to a layer, and never to a smaller one or a multiple of that, even where the two lattices match, so it usually meets the face at many different sites. The work of adhesion is the work to part them, or twice the metal's surface energy if that is less. The contact angle follows from it by the Young–Dupré equation.", "method": "r²SCAN+rVV10 with PAW at 450 eV, in the DFT code. The learned potential PET-MAD searched for the face's reconstruction and the film's placing, and DFT relaxed the lowest that it found, with the ceramic's lower half held and the film's outer layers rigid. There is no dipole correction. Each material's crystal and surface energy, and an insulator's band edges, were calculated once beforehand, and aren't among this design's timed runs.", "check_against_measurements": {"summary": "The work of adhesion was compared with published wetting, mostly read at second hand (Harding 1970, Ogino 1973, Li 1992, Gladkikh 2015, and others). Nearly all is of liquid drops, whose works were divided by 0.78, the median ratio of the liquids' measured tensions to the calculated surface energies. On 46 pairs, changes were 0.73 J/m² off, against 0.84 for predicting none, but changes of substrate alone were no better than predicting none, and Fe, Co and Ni on silica came out about 1 J/m² too low. So the least change is supported only for a change of metal. A single contact angle, fitted to all pairs, does better, at 0.60. Pairs that reacted in the laboratory were left out, though some are allowed here, such as Ti on MgO. The angle was not scored, and the height and the barrier are unchecked. Three pairs that were found later, on Y₂O₃ and BaTiO₃, were missed by 0.4 to 0.6 J/m², and leave those figures nearly as they are. Only 16 of the listed crystals were compared, so the rest are unchecked, as are films of Sb, Bi and compounds.", "properties": {"work of adhesion": {"bar": "missed, with an error in a change of 0.73 J/m² where at most 0.45 was allowed, and 73% of signs right where 80% were needed", "least_change_taken_as_resolved": "0.8 J/m²"}}, "failed": {"a work of adhesion's change between two substrates": "an error in a change of 0.68 J/m², against a bar of 0.45 and 0.60 for predicting no change"}}, "caution": "Some of these results are doubtful; see the notes after them.", "work_of_adhesion_J_per_m2": 1.69, "work_to_part_J_per_m2": 1.69, "work_to_part_before_sides_relax_J_per_m2": 2.04, "work_to_part_by_PET_MAD_J_per_m2": 1.31, "contact_angle_degrees": 109, "metal_surface_energy_J_per_m2": 2.5, "ceramic_surface_energy_mean_of_both_faces_J_per_m2": 1.21, "first_layer_above_highest_ceramic_atom_angstrom": 2.1, "first_layer_to_nearest_ceramic_atom": {"Pt–Li": {"least_angstrom": 2.48, "mean_angstrom": 2.61}, "Pt–O": {"least_angstrom": 2.13, "mean_angstrom": 2.85}}, "area_angstrom2": 44.1, "film_principal_strains": [0.0064, -0.0512], "angle_as_laid_between_film_shortest_in_plane_bond_and_face_shortest_repeat_degrees": 35.3, "k_mesh": [5, 3, 1], "electron_barrier_with_HSE06_edges_eV": 3.81, "ceramic_HSE06_gap_on_its_mesh_eV": 6.67, "barrier_range_over_the_middle_atoms_eV": 0.25, "barrier_definition": "The bulk's HSE06 conduction edge, lined up on the electrostatic potential at the slab's middle atoms, less the slab's r²SCAN+rVV10 Fermi level. The range is the span of those atoms' line-ups. That span is between single sites of a thin, relaxed slab, and isn't the mean's error. In 101 test designs the innermost atoms alone moved the mean by at most about 0.25 eV.", "bulk_HSE06_and_r2SCAN_edges_seconds_on_16_CPUs": 6, "structure_relaxed_by_PET_MAD": {"cell_angstrom": [[3.226, 4.562, 0.0], [-6.452, 4.562, 0.0], [0.0, 0.0, 27.44]], "elements": ["Li", "Li", "Li", "Li", "Li", "Li", "O", "O", "O", "Li", "Li", "Li", "O", "O", "O", "Li", "Li", "Li", "Li", "Li", "Li", "Li", "Li", "Li", "O", "O", "O", "Li", "Li", "Li", "Li", "Li", "Li", "O", "O", "O", "Li", "Li", "Li", "Li", "Li", "Li", "O", "O", "O", "Li", "Li", "Li", "O", "O", "O", "Li", "Li", "Li", "Pt", "Pt", "Pt", "Pt", "Pt", "Pt", "Pt", "Pt", "Pt", "Pt", "Pt", "Pt", "Pt", "Pt", "Pt", "Pt", "Pt", "Pt", "Pt", "Pt", "Pt", "Pt", "Pt", "Pt"], "positions_angstrom": [[-1.612, 5.588, 5.5], [-4.838, 5.588, 5.5], [1.613, 5.588, 5.5], [-4.839, 3.53, 5.501], [1.613, 3.53, 5.501], [-1.613, 3.53, 5.501], [-3.225, 4.559, 5.582], [-3.225, 9.121, 5.582], [0.001, 4.559, 5.582], [-3.227, 7.979, 7.095], [-0.001, 3.417, 7.095], [-3.227, 3.417, 7.095], [-1.613, 6.841, 7.055], [-4.839, 6.841, 7.055], [-1.613, 2.279, 7.055], [-3.225, 5.702, 7.096], [0.0, 1.14, 7.096], [0.0, 5.702, 7.096], [-1.613, 5.702, 8.714], [-4.839, 5.702, 8.714], [-1.613, 1.14, 8.714], [-4.839, 3.421, 8.714], [1.613, 3.421, 8.714], [-1.613, 3.421, 8.714], [-3.226, 4.562, 8.714], [0.0, 0.0, 8.714], [0.0, 4.562, 8.714], [-3.229, 7.985, 10.318], [0.002, 3.419, 10.326], [-3.223, 3.422, 10.308], [-3.23, 5.703, 10.315], [-0.006, 1.14, 10.321], [0.006, 5.7, 10.316], [-1.61, 6.842, 10.325], [1.613, 2.283, 10.341], [-1.614, 2.274, 10.34], [-1.6, 5.672, 11.9], [-4.858, 5.688, 11.931], [-1.616, 1.102, 11.951], [-4.844, 3.448, 11.897], [1.619, 3.448, 11.946], [-1.61, 3.423, 11.928], [-3.224, 4.561, 11.949], [-6.443, 4.573, 11.981], [-0.008, 4.537, 11.981], [-3.178, 7.988, 13.607], [-0.015, 3.357, 13.621], [-3.235, 3.354, 13.527], [-1.606, 6.846, 13.412], [1.624, 2.32, 13.496], [-1.639, 2.217, 13.503], [-3.219, 5.772, 13.505], [0.011, 1.193, 13.658], [-0.038, 5.687, 13.612], [-2.928, 9.29, 15.973], [-1.596, 6.834, 15.542], [-5.085, 11.263, 15.669], [-1.36, 11.588, 15.649], [0.013, 9.154, 15.726], [-3.53, 13.48, 15.954], [-3.21, 11.348, 17.812], [-1.189, 9.677, 18.02], [1.1, 8.291, 17.989], [-4.871, 9.095, 17.892], [-2.867, 7.359, 17.863], [-0.551, 6.126, 17.917], [-3.008, 9.398, 19.977], [-0.858, 7.878, 19.977], [-5.159, 10.919, 19.977], [-1.396, 11.679, 19.977], [0.755, 10.159, 19.977], [-3.546, 13.2, 19.977], [-3.277, 11.299, 21.94], [-1.127, 9.778, 21.94], [1.024, 8.258, 21.94], [-4.89, 9.018, 21.94], [-2.74, 7.498, 21.94], [-0.589, 5.977, 21.94]]}, "structure_relaxed_by_DFT": {"cell_angstrom": [[3.226, 4.562, 0.0], [-6.452, 4.562, 0.0], [0.0, 0.0, 27.44]], "elements": ["Li", "Li", "Li", "Li", "Li", "Li", "O", "O", "O", "Li", "Li", "Li", "O", "O", "O", "Li", "Li", "Li", "Li", "Li", "Li", "Li", "Li", "Li", "O", "O", "O", "Li", "Li", "Li", "Li", "Li", "Li", "O", "O", "O", "Li", "Li", "Li", "Li", "Li", "Li", "O", "O", "O", "Li", "Li", "Li", "O", "O", "O", "Li", "Li", "Li", "Pt", "Pt", "Pt", "Pt", "Pt", "Pt", "Pt", "Pt", "Pt", "Pt", "Pt", "Pt", "Pt", "Pt", "Pt", "Pt", "Pt", "Pt", "Pt", "Pt", "Pt", "Pt", "Pt", "Pt"], "positions_angstrom": [[-1.612, 5.588, 5.5], [-4.838, 5.588, 5.5], [1.613, 5.588, 5.5], [-4.839, 3.53, 5.501], [1.613, 3.53, 5.501], [-1.613, 3.53, 5.501], [-3.225, 4.559, 5.582], [-3.225, 9.121, 5.582], [0.001, 4.559, 5.582], [-3.227, 7.979, 7.095], [-0.001, 3.417, 7.095], [-3.227, 3.417, 7.095], [-1.613, 6.841, 7.055], [-4.839, 6.841, 7.055], [-1.613, 2.279, 7.055], [-3.225, 5.702, 7.096], [0.0, 1.14, 7.096], [0.0, 5.702, 7.096], [-1.613, 5.702, 8.714], [-4.839, 5.702, 8.714], [-1.613, 1.14, 8.714], [-4.839, 3.421, 8.714], [1.613, 3.421, 8.714], [-1.613, 3.421, 8.714], [-3.226, 4.562, 8.714], [0.0, 0.0, 8.714], [0.0, 4.562, 8.714], [-3.233, 7.98, 10.317], [0.001, 3.413, 10.325], [-3.221, 3.415, 10.312], [-3.234, 5.699, 10.313], [-0.003, 1.139, 10.325], [0.005, 5.696, 10.316], [-1.614, 6.838, 10.314], [1.613, 2.282, 10.333], [-1.615, 2.27, 10.333], [-1.611, 5.661, 11.887], [-4.85, 5.692, 11.931], [-1.619, 1.095, 11.94], [-4.845, 3.443, 11.889], [1.615, 3.446, 11.942], [-1.607, 3.412, 11.93], [-3.228, 4.552, 11.934], [-6.444, 4.574, 11.968], [-0.013, 4.53, 11.968], [-3.181, 7.986, 13.58], [-0.017, 3.346, 13.624], [-3.231, 3.337, 13.502], [-1.617, 6.829, 13.382], [1.63, 2.333, 13.48], [-1.64, 2.202, 13.477], [-3.228, 5.759, 13.503], [0.011, 1.19, 13.63], [-0.049, 5.673, 13.581], [-2.855, 9.318, 15.948], [-1.621, 6.816, 15.515], [-5.126, 11.198, 15.645], [-1.324, 11.589, 15.65], [-0.021, 9.105, 15.672], [-3.602, 13.448, 15.941], [-3.245, 11.376, 17.791], [-1.113, 9.859, 17.967], [1.068, 8.315, 17.95], [-4.857, 9.094, 17.799], [-2.758, 7.486, 17.874], [-0.517, 6.126, 17.876], [-2.988, 9.456, 19.906], [-0.838, 7.936, 19.906], [-5.139, 10.977, 19.906], [-1.375, 11.737, 19.906], [0.775, 10.217, 19.906], [-3.526, 13.258, 19.906], [-3.257, 11.357, 21.869], [-1.106, 9.837, 21.869], [1.044, 8.316, 21.869], [-4.87, 9.076, 21.869], [-2.719, 7.556, 21.869], [-0.569, 6.035, 21.869]]}, "notes_on_the_results": {"warnings": ["The first layer's atoms have moved sideways against one another by 0.7 Å in rms, so that layer has turned or rearranged under the rest of the film, and the results are for that structure. In PET-MAD this placing takes 1.31 J/m² to part, against a median of 1.31 for all 16.", "Relaxed from where they part, the two sides would give 1.74 J/m². The work to part is less, since a side lies lower when it's relaxed as it was first made."]}, "run_times": ["search of a film's placings with PET-MAD (78 atoms): 100 s on 16 vCPUs (AMD EPYC).", "r²SCAN+rVV10 relaxation of a slab, 5 runs (24 to 78 atoms): 44 to 276 s each on 16 vCPUs (AMD EPYC, Intel Xeon).", "r²SCAN+rVV10 levels of a slab (78 atoms): 38 s on 16 vCPUs (Intel Xeon)."]}